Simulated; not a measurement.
{"material": "amorphous In₁₉Sb₁₉Ge₁₃Se₄₉", "nominal_atomic_percent": {"Ge": 13.0, "In": 19.0, "Sb": 19.0, "Se": 49.0}, "how_its_cells_were_made": "A learned potential (a NEP) cooled 6 melts of about 100 atoms (starting temperature 1200 K) at 0.7 to 2.1 K/ps, under 0.3 GPa, and another, PET-MAD, annealed them. VASP, in r²SCAN+rVV10 without spin, then relaxed each glass's atoms and volume at 0 K. The melts were cooled under a load, which was chosen to bring six trial glasses near their measured densities. So fast a quench leaves more disorder than a real glass has, and the composition may really crystallise or unmix.", "cell": "Number 1 of 6. One cell's values scatter about the glass's.", "atoms_in_the_cell": {"Ge": 13, "In": 19, "Sb": 19, "Se": 49}, "structure": {"method": "A learned potential's quench, last relaxed in r²SCAN+rVV10 by our DFT code.", "cubic_cell_side_angstrom": 14.28, "positions_angstrom": {"Ge": [[8.4, 1.94, 11.97], [11.18, 11.79, 0.36], [5.82, 2.26, 3.31], [8.59, 4.82, 6.47], [4.76, 6.16, 3.41], [7.56, 6.72, 13.8], [1.32, 0.48, 12.79], [3.06, 0.76, 7.95], [9.3, 8.65, 7.8], [11.54, 3.51, 5.71], [12.79, 6.73, 2.46], [2.38, 10.91, 4.42], [4.64, 6.33, 11.03]], "In": [[12.07, 0.07, 3.07], [4.0, 12.65, 1.47], [2.92, 4.18, 10.61], [0.71, 10.14, 2.45], [7.24, 11.03, 13.02], [4.41, 8.69, 0.02], [11.82, 6.09, 6.45], [3.23, 3.74, 5.69], [5.41, 13.01, 5.31], [5.78, 4.64, 14.14], [11.65, 11.54, 8.54], [7.02, 0.11, 8.31], [5.81, 6.94, 7.48], [13.29, 9.3, 5.58], [12.35, 4.05, 13.4], [8.87, 1.22, 0.24], [8.3, 1.24, 6.06], [9.08, 5.09, 2.74], [8.46, 5.15, 10.49]], "Sb": [[3.78, 12.24, 11.56], [13.71, 6.11, 11.99], [1.26, 6.25, 0.05], [3.35, 0.67, 5.31], [1.14, 13.29, 4.61], [5.23, 0.3, 12.62], [10.68, 7.19, 4.01], [1.74, 10.79, 8.35], [10.65, 8.97, 11.34], [1.78, 1.93, 0.83], [13.31, 1.63, 8.53], [8.85, 12.08, 4.81], [10.7, 9.73, 2.24], [11.75, 0.43, 12.47], [13.64, 1.89, 5.62], [2.96, 4.11, 13.64], [0.45, 8.41, 9.56], [12.23, 8.23, 0.29], [9.06, 10.59, 9.6]], "Se": [[11.61, 14.08, 9.28], [13.97, 11.51, 6.94], [6.55, 12.98, 0.3], [1.35, 13.12, 2.05], [7.34, 14.08, 3.85], [10.8, 9.94, 6.4], [9.73, 5.97, 0.28], [0.4, 4.77, 10.03], [3.07, 1.49, 11.34], [6.98, 6.69, 3.04], [3.93, 6.37, 5.66], [9.74, 13.36, 1.53], [0.65, 4.08, 6.05], [4.55, 13.39, 8.79], [0.07, 9.66, 0.02], [7.71, 8.08, 6.14], [4.65, 11.15, 3.57], [13.72, 4.68, 1.67], [13.04, 10.2, 10.47], [9.97, 2.87, 7.45], [2.92, 9.61, 6.36], [7.37, 3.1, 1.48], [2.99, 7.64, 12.37], [6.97, 4.71, 8.37], [4.19, 0.94, 0.83], [5.75, 10.69, 10.97], [10.46, 13.82, 5.72], [4.07, 7.75, 9.13], [1.02, 14.26, 8.89], [8.0, 7.48, 11.54], [0.27, 7.73, 3.75], [3.9, 3.96, 2.96], [10.45, 6.72, 8.69], [7.17, 11.81, 6.88], [10.43, 3.03, 3.64], [9.86, 11.29, 12.57], [6.73, 3.34, 5.36], [3.15, 10.99, 13.94], [3.9, 2.99, 8.21], [3.41, 7.72, 2.22], [6.58, 3.52, 11.75], [7.96, 14.18, 10.79], [6.99, 8.99, 0.45], [13.1, 12.83, 13.57], [10.22, 3.32, 11.12], [14.08, 7.36, 7.23], [12.58, 11.04, 3.47], [11.45, 1.98, 0.45], [13.76, 1.95, 11.86]]}}, "density": {"method": "The volume that VASP's r²SCAN+rVV10 gave after the learned potential's quench.", "known_error": "It was about 4% under the measured density in 32 chalcogenide glasses and films.", "g_per_cm3": 5.31}, "thermal_conductivity": {"method": "Calculated by the harmonic theory of Allen and Feldman, in r²SCAN+rVV10 without spin, by our plane-wave PAW DFT code. That relaxed the cell's atoms again at its volume, to 0.003 eV/Å, and found its force constants by perturbation theory, at 300 eV and Γ. They were interpolated to 4×4×4 wavevectors. The long-ranged forces of the Born charges are left out in this cell, and the levels there are smeared by 0.05 eV. A mode's diffusivity sums its couplings to the others by the heat flux, and we gave that sum's delta function a Gaussian's standard deviation of 0.37 meV, which is four spacings of the lower half of the modes. The modes have Bose–Einstein statistics, and the structure is frozen at every temperature. Anharmonicity, the long free paths of sound waves, any electrons' heat and a film's interfaces are left out.", "known_error": "It usually reads low, and it failed its check on changes. For about 35 chalcogenide glasses and films at room temperature, it gave a median of about 0.75 of the measured value, and 0.6 to 1.15 for eight in ten. Most bulk selenides read about 0.7, as did Ge₂Sb₂Te₅, the best-measured film, while one laboratory's films and two Te-rich glasses mostly read high. It followed the changes among bulk Ge–Ga–Se glasses, but among like tellurides it did worse than assuming none. Other temperatures are unchecked, and many such glasses soften or crystallise below 600 K.", "cautions": ["Some of these results are doubtful; see the notes after them."], "at_300_k_w_per_m_k": 0.162, "along_x_y_and_z_at_300_k_w_per_m_k": [0.155, 0.168, 0.164], "by_temperature_w_per_m_k": {"100 K": 0.148, "150 K": 0.157, "200 K": 0.16, "250 K": 0.161, "300 K": 0.162, "400 K": 0.163, "500 K": 0.164, "600 K": 0.164}, "notes_on_the_results": {"cautions": ["In this cell, some interpolated modes away from Γ are imaginary, and are left out.", "Its response to a field was very uneven, or off by over 10% by the program's estimate, so it was run again without the field."]}}, "notes_on_the_results": {"remarks": ["3 of the 6 melts showed Bragg peaks at first, and ended amorphous only when cooled again, faster."]}, "run_times": ["r²SCAN+rVV10 relaxation, perturbation theory with a field and Allen–Feldman sums in our DFT code (100 atoms): 1,185 s on 16 vCPUs (AMD EPYC).", "r²SCAN+rVV10 relaxation, perturbation theory and Allen–Feldman sums in our DFT code (100 atoms): 927 s on 16 vCPUs (AMD EPYC)."]}